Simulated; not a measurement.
{"formula": "NaNp2F7", "space_group": "C2/m", "property": "magnetic ground state among collinear orders", "method": {"name": "r²SCAN", "program": "dft", "known_error": "On compounds of Ce, Yb and the actinides in our tests, it told rightly whether a magnet has a net moment or is an antiferromagnet in 29 of 41, and gave moments to 30 of 43 that have no magnetic order."}, "notes": ["The moments are spins alone, and a site's is that within a sphere whose radius is about 0.4 of its atom's shortest bond.", "The values with spin–orbit coupling rest on a further run, with no atom moved and the spins started along c. All the others leave it out. A small change in an actinide's spin doesn't show that the coupling matters little.", "A partly filled 5f shell has several states in r²SCAN, and a calculation can end in one that is up to 0.1 eV per atom above the lowest, with another gap and another ranking of the magnetic orders. An order of the 5f electrons can distort a crystal far more here than it really does: in our tests it strained a cubic one by 3.5%.", "The moments on neptunium are the spins alone, without the orbital moment, which opposes the spin and is usually as large or larger. The real moments on neptunium, and their order, may be quite different, or they may vanish.", "r²SCAN puts the filled 5f levels of neptunium too high and the empty ones too low, so the real gap may be much wider than r²SCAN's, as it was by 1.5 to 2 eV in our tests of three dioxides.", "With spin–orbit coupling a gap in r²SCAN is usually too narrow, so it needn't be nearer the real one than the gap without."], "caution": "Some of these results are doubtful; see the notes after them.", "structure": {"cell": {"a": 7.114, "b": 4.17, "c": 11.311, "beta": 107.98}, "sites": [["Na", "2a", 0, 0, 0], ["Np", "4i", 0.4723, 0, 0.2881], ["F", "2d", 0, 0.5, 0.5], ["F", "4i", 0.109, 0, 0.2318], ["F", "4i", 0.1752, 0, 0.6706], ["F", "4i", 0.3716, 0, 0.0801]], "relaxed_in": "r²SCAN", "starting_structure": "a calculated one from the Alexandria database"}, "values": {"magnetic_order": "antiferromagnetic", "kind_of_order_is_decided_in_this_method": true, "net_moment_μB_per_formula_unit": 0.0, "site_moments_μB": {"Np": [3.37, -3.37]}, "with_spin_orbit": {"sizes_of_spin_moments_μB": {"Np": 3.25}}, "without_it_on_the_same_k_points": {"sizes_of_spin_moments_μB": {"Np": 3.37}}, "list_of_orders_from_another_structure_or_filling": [{"order": "spins opposed in 2/3 of the Np–Np pairs at 4.11 Å, none at 4.62 Å and 1/3 at 6.68 Å", "energy_meV_per_magnetic_atom": -516}, {"order": "spins opposed in 2/3 of the Np–Np pairs at 4.11 Å, all at 4.62 Å and 1/3 at 6.68 Å", "energy_meV_per_magnetic_atom": -515}, {"order": "spins opposed in 2/3 of the Np–Np pairs at 4.11 Å, all at 4.62 Å and 2/3 at 6.68 Å", "energy_meV_per_magnetic_atom": -514}, {"order": "spins opposed in 2/3 of the Np–Np pairs at 4.11 Å, none at 4.62 Å and 2/3 at 6.68 Å", "energy_meV_per_magnetic_atom": -512}, {"order": "the ground state's order (spins opposed in none of the Np–Np pairs at 4.11 Å, all at 4.62 Å and all at 6.68 Å)", "energy_meV_per_magnetic_atom": -0.2}, {"order": "parallel spins", "energy_meV_per_magnetic_atom": 0}]}, "ground_state": {"method": "r²SCAN", "program": "dft", "energy_above_hull_meV_per_atom": 97}, "notes_on_the_results": {"notes": ["By their coarse meshes of k-points, the list's energies can be several meV off.", "The crystal's relaxation began in space group R-3m with 10 atoms in the primitive cell, and didn't keep that symmetry.", "Spins are parallel out to 4.17 Å, and opposed in all of the Np–Np pairs at 4.69 Å and in all at 5.59 Å. The spins form alternating (001) layers, 4.6 to 6.2 Å apart. The pairs that F bridges at over 140° are Np–F–Np at 4.69 Å (180°), all opposed.", "This is the lowest state found from 14 collinear starts. The list's distances and energies, per Np, are from rougher runs with fewer k-points, on the structure to which parallel spins first relaxed. With the two compared states relaxed and with the full k-points, this state lies 0.8 meV per Np below parallel spins. The order that is lowest in the list ends 4.2 meV per Np above this one. The list leaves out further states, from −0.2 up. In the list, the states at −0.2 and 0 are metals.", "Parallel spins gain 545 meV per Np on leaving the crystal's symmetry, under which the electrons share a degenerate level's orbitals equally. That comes from filling some of those orbitals rather than others, together with the distortion, and mostly from the filling if the atoms hardly move. The comparison of the orders allows for it.", "Spin–orbit coupling, which the search of orders leaves out, splits an f shell's levels by itself, so the real crystal may gain nothing by distorting.", "The list is from before parallel spins gained 545 meV per Np, so its differences hold much of that gain, and aren't couplings of the spins."]}}